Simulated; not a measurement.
{"formula": "La2Ag3Ga", "space_group": "Pmm2", "property": "optical response and colour of a metal", "method": {"name": "r²SCAN", "program": "dft", "known_error": "In our tests on 21 metals, its reflectance near 633 nm missed the measured one by 4 percentage points in the median, but by 19 to 28 in copper, TiN and AuAl₂, and in an earlier test by 38 in VN."}, "notes": ["The spectrum is that of independent particles, without local fields or spin–orbit coupling. The free electrons' damping isn't calculated, but taken as 0.1 eV. The transitions between bands are smeared by 0.1 eV, and their lifetimes, which would smooth peaks and dips, are left out.", "A reflectance is a flat surface's at normal incidence, and the colour is that of its mirror reflection in daylight. They and ε are means over polarisations. The film is free-standing and has that mean ε, and the sunlight is AM1.5G. The sphere is far smaller than the wavelength, and a value for a range is a mean over photon energy.", "r²SCAN puts the filled d bands of Ag too high, so any transitions from them begin too low, in a true metal by some tenths of an eV. r²SCAN misplaces the f levels of La, so the transitions from or to them are unreliable.", "The lowest plasmon is taken as the first energy at which ε₁ rises through zero with an ε₂ under 2, or under 5 if that zero is sharp. The strongest peak of energy loss can lie far higher. Over 8 eV ε₁ often grazes zero, so the plasmon can be many eV wide, and another zero could have counted. Its energy hasn't been tested against measurement."], "structure": {"cell": {"a": 3.733, "b": 4.691, "c": 8.334}, "sites": [["La", "1a", 0, 0, 0], ["La", "1b", 0, 0.5, 0.4938], ["Ag", "1c", 0.5, 0, 0.3229], ["Ag", "1c", 0.5, 0, 0.659], ["Ag", "1d", 0.5, 0.5, 0.8402], ["Ga", "1d", 0.5, 0.5, 0.1669]], "relaxed_in": "r²SCAN", "starting_structure": "a calculated one from the Alexandria database"}, "values": {"unscreened_plasma_energy_of_free_electrons_eV": 3.53, "least_unscreened_plasma_energy_over_polarisations_eV": 3.04, "polarisation_of_plasmon_and_onset": "along c", "lowest_plasmon_eV": 10.99, "interband_onset_eV": null, "reflectance_percent": {"450 nm": 48, "550 nm": 60, "633 nm": 61, "650 nm": 61}, "permittivity_at_633_nm": {"ε1": -7.7, "ε2": 15}, "interband_ε2": {"0.5 eV": 79, "0.75 eV": 54, "1 eV": 41, "1.25 eV": 25, "1.5 eV": 20, "2 eV": 15, "3 eV": 6.8, "5 eV": 6.1}, "plasmonic_quality_−ε1/ε2_at_633_nm": 0.5, "colour_CIELAB": {"L*": 81, "a*": -2, "b*": 10, "C*": 11}, "sunlight_absorbed_by_an_opaque_piece_percent": 37, "daylight_through_a_10_nm_film_percent": 34, "width_of_hyperbolic_range_eV": 0.0, "absorption_of_a_small_sphere_in_water_um2_per_um3": {"400 to 700 nm": 28, "700 to 1350 nm": 5.6}, "mean_interband_ε2_from_800_to_2500_nm": 40}, "ground_state": {"method": "r²SCAN", "program": "dft", "energy_above_hull_meV_per_atom": 23, "magnetic_order": "none"}, "notes_on_the_results": {"notes": ["The free electrons' plasma energy is 3.53 eV (3.7 along a, 3.0 along b and 3.8 along c). The plasmon is given for light polarised along c, where the crystal conducts best. That polarisation's ε₁ first rises through zero at 3.14 eV, but with an ε₂ of 5.5 that is too damped to count as a plasmon. The lowest zero that is sharp, or has little loss, is the plasmon at 10.99 eV.", "For light polarised along c, the ε₂ of the transitions between bands is already over 1 at 0.3 eV, the lowest energy that is looked at, so no onset is given. A clear window, in which it stays under 1 just above the plasmon, is looked for only where the plasmon lies under 5 eV.", "At 633 nm, depending on the polarisation, it reflects 60% along a, 63% along b and 61% along c, a contrast of 4 points by the unrounded values.", "The absorption of a small sphere of it in water has no strong, clear peak between 0.5 and 5 eV, but rises to 71 μm² per μm³ by 5 eV. The sphere's plasmon needs ε₁ near −3.5 and a small ε₂.", "From 3.15 eV to 5.38 eV, ε₁ is negative for one polarisation and positive for another. But to count as hyperbolic it has to be larger in size than ε₂ in both, and no such range is 0.05 eV wide. Within that stretch it comes nearest at 3.77 eV, where ε is −2.0 + 7.4i along a, 1.4 + 5.2i along b and 1.0 + 5.9i along c."]}, "run_times": {"this_property": ["r²SCAN single point with independent-particle optics (6 atoms, 432 k-points, 66 empty bands, k·p interpolation between the k-points): 43 min on 4 vCPUs (AMD EPYC)."]}}